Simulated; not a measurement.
{"formula": "Rh6PtCu", "space_group": "C2/m", "property": "optical response and colour of a metal", "method": {"name": "r²SCAN", "program": "dft", "known_error": "In our tests on 21 metals, its reflectance near 633 nm missed the measured one by 4 percentage points in the median, but by 19 to 28 in copper, TiN and AuAl₂, and in an earlier test by 38 in VN."}, "notes": ["The spectrum is that of independent particles, without local fields or spin–orbit coupling. The free electrons' damping isn't calculated, but taken as 0.1 eV. The transitions between bands are smeared by 0.1 eV, and their lifetimes, which would smooth peaks and dips, are left out.", "A reflectance is a flat surface's at normal incidence, and the colour is that of its mirror reflection in daylight. They and ε are means over polarisations. The film is free-standing and has that mean ε, and the sunlight is AM1.5G. The sphere is far smaller than the wavelength, and a value for a range is a mean over photon energy.", "The lowest plasmon is taken as the first energy at which ε₁ rises through zero with an ε₂ under 2, or under 5 if that zero is sharp. The strongest peak of energy loss can lie far higher. Over 8 eV ε₁ often grazes zero, so the plasmon can be many eV wide, and another zero could have counted. Its energy hasn't been tested against measurement."], "structure": {"cell": {"a": 8.481, "b": 3.802, "c": 7.593, "beta": 116.54}, "sites": [["Rh", "4i", 0.2452, 0, 0.8677], ["Rh", "4i", 0.2525, 0, 0.3805], ["Rh", "4i", 0.4994, 0, 0.7491], ["Pt", "2a", 0, 0, 0], ["Cu", "2c", 0, 0, 0.5]], "relaxed_in": "r²SCAN", "starting_structure": "a calculated one from the Alexandria database"}, "values": {"unscreened_plasma_energy_of_free_electrons_eV": 4.21, "least_unscreened_plasma_energy_over_polarisations_eV": 3.8, "polarisation_of_plasmon_and_onset": "in the direction in which the crystal conducts best", "lowest_plasmon_eV": 8.75, "interband_onset_eV": null, "reflectance_percent": {"450 nm": 76, "550 nm": 79, "633 nm": 81, "650 nm": 81}, "permittivity_at_633_nm": {"ε1": -34, "ε2": 31}, "interband_ε2": {"0.5 eV": 295, "0.75 eV": 200, "1 eV": 118, "1.25 eV": 72, "1.5 eV": 49, "2 eV": 29, "3 eV": 15, "5 eV": 4.1}, "plasmonic_quality_−ε1/ε2_at_633_nm": 1.1, "colour_CIELAB": {"L*": 91, "a*": 0, "b*": 2, "C*": 2}, "sunlight_absorbed_by_an_opaque_piece_percent": 18, "daylight_through_a_10_nm_film_percent": 11, "width_of_hyperbolic_range_eV": 0.0, "absorption_of_a_small_sphere_in_water_um2_per_um3": {"400 to 700 nm": 7.1, "700 to 1350 nm": 1.4}, "mean_interband_ε2_from_800_to_2500_nm": 135}, "ground_state": {"method": "r²SCAN", "program": "dft", "energy_above_hull_meV_per_atom": 54, "magnetic_order": "none"}, "notes_on_the_results": {"notes": ["The free electrons' plasma energy is 4.21 eV (4.4 at 4° from c, 4.4 along b and 3.8 nearly perpendicular to the bc plane). The plasmon is given for light polarised in the direction in which the crystal conducts best. With the transitions between bands, the lowest plasmon lies at 8.75 eV, where that polarisation's ε₁ rises through zero and ε₂, with the free electrons' part, is 1.8.", "For light polarised in the direction in which the crystal conducts best, the ε₂ of the transitions between bands is already over 1 at 0.3 eV, the lowest energy that is looked at, so no onset is given. A clear window, in which it stays under 1 just above the plasmon, is looked for only where the plasmon lies under 5 eV.", "The absorption of a small sphere of it in water has no strong, clear peak between 0.5 and 5 eV, but rises to 103 μm² per μm³ by 5 eV. The sphere's plasmon needs ε₁ near −3.5 and a small ε₂.", "From 0.3 eV, the lowest energy that is looked at, to 0.43 eV, ε₁ is negative for one polarisation and positive for another. But to count as hyperbolic it has to be larger in size than ε₂ in both, and no such range is 0.05 eV wide. Within that stretch it comes nearest at 0.30 eV, where ε is −124 + 516i along b and 25 + 416i nearly perpendicular to the bc plane."]}, "run_times": {"this_property": ["r²SCAN single point with independent-particle optics (8 atoms, 540 k-points, 141 bands, k·p interpolation between the k-points): 3.7 min on 4 vCPUs (Intel Xeon)."]}}